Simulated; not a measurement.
{"material": "amorphous Ge₈As₅Se₇₁S₁₆", "family": "infrared chalcogenide glasses", "design": {"base": "Se", "second": "As", "second_percent": 5, "third": "S", "third_percent": 16, "fourth": "Ge", "fourth_percent": 8}, "nominal_atomic_percent": {"As": 5.0, "Ge": 8.0, "S": 16.0, "Se": 71.0}, "method": "A learned potential (a NEP) cooled 6 melts of about 100 atoms (starting temperature 1200 K) at 0.7 K/ps, under 0.3 GPa, and another, PET-MAD, annealed them. r²SCAN+rVV10 then relaxed each glass's atoms and volume at 0 K. The melts were cooled under a load, which was chosen to bring six trial glasses near their measured densities. So fast a quench leaves more disorder than a real glass has, and the composition may really crystallise or unmix. VASP then calculated the cells in r²SCAN+rVV10 at one k-point, without spin. A cell counts as relaxed if no force is over 0.15 eV/Å. A learned potential proposes how the ions follow a strain or a field, and directions in which it slides are pinned. That can leave one cell's modulus a fifth too high. The moduli are Voigt's averages, an upper bound. Neighbours are counted within 0.4 Å of the sum of their covalent radii but not across four-membered rings, and their means are over the atoms. The mean bond length averages each kind of bond's median. The formation energy is from the elements' crystals and molecules, whose runs had their own cutoff and k-meshes, with no correction. The electrons' responses are plain r²SCAN's. The spectrum is of independent electrons on a finer mesh, with the empty bands raised by HSE06's shift. Tauc's line is fitted where α is 100,000 to 400,000 per cm. The index is at 1550 nm, from that spectrum alone. The index leaves out the defects' absorption, below the Tauc gap or under 0.25 eV in r²SCAN. A nearly gapless cell's index can be a fifth from the others'.", "check_against_measurements": {"summary": "Against measurements on chalcogenide films and glasses, this method's mean error, and its root-mean-square error in a change, were: density 3% low and 4% (32 cases, and 1 with no value); Young's modulus 14% low and 20% (32 cases); index 7% high and 11% (18 cases); dielectric constant κ 4% high and 24% (8 cases, and 2 with no value); Tauc gap 22% low and 29% (27 cases). Over amorphous materials of all sorts, they were 1% high and 2% for 50 bond lengths, and 1% high and 13% for 53 coordination numbers. Between like materials the Tauc gap did no better than predicting no change. There were too few cases to judge dielectric constant κ. No formation energy or thermal conductivity was compared.", "properties": {"density": {"bar": "met", "least_change_taken_as_resolved": "10%"}, "Young's modulus": {"bar": "missed, with an error in a change of 20%, against a bar of 13% and 44% for predicting no change", "least_change_taken_as_resolved": "22%"}, "refractive index": {"bar": "missed, with an error in a change of 11%, against a bar of 3.5% and 22% for predicting no change", "least_change_taken_as_resolved": "13%"}, "mean bond length": {"bar": "missed, with an error in a change of 2.7% among films, against a bar of 2% and 22% for predicting no change", "least_change_taken_as_resolved": "4%"}, "mean coordination number": {"bar": "missed, with an error in a change of 13% (15% among films), against a bar of 10% and 69% for predicting no change", "least_change_taken_as_resolved": "17%"}}, "failed": {"Tauc gap, between like materials": "an error in a change of 29%, against a bar of 9% and 24% for predicting no change"}}, "remarks": ["Tauc's line is fitted to the cells' mean r²SCAN spectrum of independent electrons, raised by that much, where α is 100,000 to 400,000 cm⁻¹."], "density_g_per_cm3": {"mean": 3.902, "standard_error": 0.023, "cells": 6}, "youngs_modulus_gpa": {"mean": 12.299, "standard_error": 0.475, "cells": 6}, "refractive_index": {"mean": 2.512, "standard_error": 0.013, "cells": 4}, "static_dielectric_constant": {"mean": 7.719, "standard_error": 0.165, "cells": 4}, "tauc_gap_ev": {"mean": 1.646, "standard_error": 0.036, "cells": 4}, "mean_coordination": {"mean": 2.21, "standard_error": 0.003, "cells": 6}, "mean_bond_length_angstrom": {"mean": 2.332, "standard_error": 0.001, "cells": 6}, "formation_energy_ev_per_atom": {"mean": 0.003, "standard_error": 0.004, "cells": 6}, "reuss_lower_bound_on_youngs_modulus_gpa": 11.091, "neighbours": {"As": {"S": {"number": 0.433, "median_distance_angstrom": 2.278}, "Se": {"number": 2.567, "median_distance_angstrom": 2.434}}, "Ge": {"S": {"number": 1.208, "median_distance_angstrom": 2.247}, "Se": {"number": 2.792, "median_distance_angstrom": 2.385}}, "S": {"As": {"number": 0.135, "median_distance_angstrom": 2.278}, "Ge": {"number": 0.604, "median_distance_angstrom": 2.247}, "S": {"number": 0.167, "median_distance_angstrom": 2.05}, "Se": {"number": 1.104, "median_distance_angstrom": 2.212}}, "Se": {"As": {"number": 0.181, "median_distance_angstrom": 2.434}, "Ge": {"number": 0.315, "median_distance_angstrom": 2.385}, "S": {"number": 0.249, "median_distance_angstrom": 2.212}, "Se": {"number": 1.254, "median_distance_angstrom": 2.353}}}, "spectrum": {"note": "Near and below the gap it includes the defect states that so fast a quench leaves.", "photon_energy_ev": [0.6, 1.1, 1.6, 2.1, 2.6, 3.1, 3.6, 4.1, 4.6], "epsilon_2": [0.0, 0.0, 0.007, 0.966, 3.363, 5.339, 6.654, 7.138, 6.864]}, "notes_on_the_results": {"remarks": ["HSE06's highest filled and lowest empty levels at Γ, which may be a defect's, lie 1.78, 1.96, 2.00, 1.84 eV apart in the cells. It puts the six levels on each side of the gap 0.64 eV further apart, on average, than r²SCAN does.", "The cells' own indices are 2.535, 2.527, 2.478, 2.509, and those cells' mean density is 3.927 g/cm³."]}, "run_times": ["melt and quench on a learned NEP in LAMMPS, and an anneal on PET-MAD-S 1.6, 6 runs (98 to 102 atoms): 824 to 1,818 s each on 4 vCPUs (AMD EPYC).", "r²SCAN+rVV10 relaxation in VASP, 6 runs (98 to 102 atoms): 648 to 2,774 s each on 16 vCPUs (AMD EPYC, Intel Xeon).", "r²SCAN response to a field in VASP, 4 runs (98 to 102 atoms): 1,253 to 2,149 s each on 16 vCPUs (AMD EPYC, Intel Xeon).", "r²SCAN+rVV10 force constants in VASP, 4 runs (98 to 102 atoms): 404 to 1,145 s each on 16 vCPUs (AMD EPYC, Intel Xeon).", "r²SCAN+rVV10 elastic constants in VASP, 6 runs (98 to 102 atoms): 944 to 1,758 s each on 16 vCPUs (AMD EPYC, Intel Xeon).", "HSE06 levels in VASP, 4 runs (98 to 102 atoms): 226 to 284 s each on 16 vCPUs (AMD EPYC).", "r²SCAN optical spectrum in VASP, 4 runs (98 to 102 atoms): 528 to 1,400 s each on 16 vCPUs (AMD EPYC)."]}